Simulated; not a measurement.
{"formula": "SrAgF5", "space_group": "C2/c", "property": "altermagnetism and spin splitting", "method": {"name": "r²SCAN", "program": "dft", "known_error": "Its classing of a given order agreed with a second analysis for all 137 antiferromagnets in our tests, so it is as sure as the calculated order and structure."}, "notes": ["The remaining notes are on the crystal's structure and ground state.", "r²SCAN can choose the wrong magnetic order, or give one to a crystal that really has none."], "caution": "The crystal's structure or ground state is in some doubt; see the notes after the results.", "values": {"is_altermagnet": false, "largest_spin_moment_within_a_sphere_μB": 0.83, "best_other_order_less_best_altermagnet_meV_per_magnetic_atom": -2.7}, "structure": {"cell": {"a": 9.648, "b": 6.857, "c": 8.151, "beta": 115.01}, "sites": [["Ag", "4a", 0, 0, 0], ["Sr", "4e", 0, 0.4555, 0.25], ["F", "4e", 0, 0.0664, 0.25], ["F", "8f", 0.0107, 0.3012, 0.9775], ["F", "8f", 0.2305, 0.0226, 0.6176]], "relaxed_in": "r²SCAN", "starting_structure": "a calculated one from the Alexandria database"}, "ground_state": {"method": "r²SCAN", "program": "dft", "energy_above_hull_meV_per_atom": 72, "magnetic_order": "antiferromagnetic"}, "notes_on_the_results": {"notes": ["In the calculated order, spins are opposed in all of the Ag–Ag pairs at 4.08 Å. The real crystal's pattern can be another.", "It isn't an altermagnet, since a translation takes one spin's atoms to the other's, which makes the two spins' bands the same at every k-point. Of the orders that were searched, the best altermagnet lies 2.7 meV per Ag higher.", "The remaining notes are on the crystal's structure and ground state.", "Against the structure on which the magnetic orders were first compared, the lowest one's relaxation strains the crystal by up to 1.3% and shifts atoms by up to 0.04 Å.", "Without a U, the gap in r²SCAN of a compound with moments on an open d shell can be several times too narrow."]}}